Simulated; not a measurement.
{"formula": "V2Ru3Ge", "space_group": "Cmmm", "property": "magnetocrystalline anisotropy and orbital moments", "method": {"name": "r²SCAN with spin–orbit coupling, in the projected form, by second variation, summed by tetrahedra", "program": "dft", "known_error": "On 20 ferromagnetic metals in our tests, given their measured structures and orders, it had the measured easy direction for 16 and the anisotropy constant within a factor of two for 10, but another order can reverse its sign. r²SCAN has no unique form for spins that can tilt. On 60 random magnets with small cells, in the DFT code but with smearing, older PAW data and coarser k-meshes, the spin–orbit part in its multicollinear form, which we trust less, differed from the projected form's by a median of 21%, and had the other sign for 6. In the projected form, second variation came within 10% of self-consistent runs for 56 of the 58 of those that had both."}, "notes": ["The anisotropy is for 0 K, and includes the dipolar energy. We haven't tested the orbital moments against measurements.", "The remaining notes are on the crystal's structure and ground state.", "r²SCAN can give a metal moments that are too large, or that the real one lacks, and can choose the wrong order."], "caution": "The crystal's structure or ground state is in some doubt; see the notes after the results.", "structure": {"cell": {"a": 4.213, "b": 12.675, "c": 6.031}, "sites": [["V", "2a", 0, 0, 0], ["V", "2d", 0, 0, 0.5], ["V", "4i", 0, 0.3326, 0], ["Ru", "4l", 0, 0.5, 0.2482], ["Ru", "8n", 0, 0.1679, 0.2541], ["Ge", "4j", 0, 0.3393, 0.5]], "relaxed_in": "r²SCAN", "starting_structure": "a calculated one from the Alexandria database"}, "values": {"anisotropy_constant_MJ_per_m3": 0.07, "anisotropy_energy_meV_per_magnetic_atom": 0.017, "easy_axis": "c", "hard_axis": "a", "direction_is_clear_of_the_k_point_error": true, "spin_magnetisation_T": 0.1, "orbital_moments_μB": {"spins along c": {"V1": 0.011, "V2": -0.023, "V3": 0.011, "Ru1": 0.003, "Ru2": 0.004}, "spins along b": {"V1": 0.001, "V2": -0.006, "V3": -0.004, "Ru1": 0.004, "Ru2": 0.006}}}, "ground_state": {"method": "r²SCAN", "program": "dft", "energy_above_hull_meV_per_atom": 32, "magnetic_order": "ferrimagnetic", "kind_of_order_is_decided_in_this_method": false}, "notes_on_the_results": {"notes": ["In the calculated order, spins are parallel out to 2.99 Å, and opposed in all of the V1–V2 pairs at 3.02 Å and in none of the V1–V1 pairs at 4.21 Å. An element's sites are numbered as they come in the structure. The real crystal's pattern can be another.", "Spin–orbit coupling is added to the collinear state by second variation. In r²SCAN the spin moments within atomic spheres are V1 0.77, V2 −1.04, V3 0.89, Ru2 −0.05 μB.", "The easiest direction is c. Spins along b cost 0.0175 meV per magnetic atom more, and along a, the hardest, 0.0219. The barrier between the first two is K = 0.070 MJ/m³, to within about 0.010 from the k-points and how they are summed.", "In meV per magnetic atom, the energy along b less that along c is made of +0.0233 from spin–orbit coupling in second variation with smearing, +0.0021 from removing the smearing and −0.0079 from the dipolar fields between the atoms (without a sample's shape). Half the change in each element's spin–orbit energy is V −0.0276, Ru +0.0459, Ge +0.0016. That splits what two elements cause together equally between them, and would add up to the first part if second order were exact.", "Orbital moments are means over a site's atoms, projected on orthogonalised (Löwdin) atomic orbitals, in second variation, and positive where parallel to the atom's spin.", "The anisotropy field 2|K|/M would be 1.69 T and the hardness 2.86, but no field, magnetic hardness or energy product is given as a value where μ₀M is under 0.2 T.", "The dipolar part is summed over the spin density of the run without spin–orbit coupling. It leaves out each atom's field on itself, taking an atom to be all the points that lie nearest to it. With touching spheres as the atoms, it would be −0.0080 meV per magnetic atom, in place of −0.0079.", "In its projected form, r²SCAN sees the spin density only along the direction that is being tested, so a tilt of the spins away from that direction has no exchange field.", "The finest k-mesh has 2,400 points. The directions' energies are summed on it by tetrahedra, which have no smearing but converge more slowly with the k-mesh. The density, the spin and orbital moments and the elements' shares have a Gaussian smearing of 0.1 eV. The PAW data and the cutoff, of 495 eV, are the defaults of the DFT code.", "The remaining notes are on the crystal's structure and ground state.", "The magnetic order is undecided, since the lowest states are too close to rank with confidence."]}, "run_times": {"this_property": ["r²SCAN single point (12 atoms, 300 k-points, spin-polarised): 49 s on 8 vCPUs (Intel Xeon).", "NumPy and SciPy, dipolar sum over the spin density: 9 s on 8 vCPUs (Intel Xeon).", "r²SCAN single point with force-theorem magnetic anisotropy, continued from the converged state (12 atoms, 300 k-points, 2,400-point k-mesh for the non-self-consistent bands, spin-polarised): 9.8 min on 8 vCPUs (Intel Xeon).", "Together these used 86 vCPU-minutes."]}}